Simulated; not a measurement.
{"formula": "VMnCo2", "space_group": "P4/mmm", "property": "relaxed structure and formation energy", "method": {"name": "r²SCAN", "program": "dft", "known_error": "On magnetic metals in our tests, it missed measured formation enthalpies by 0.08 eV per atom and volumes by 2% on average. Its competing phases and elements may have used any of our builds. Put on one zero, their energies agreed within 0.13 meV per atom in nine of ten, but about one magnetic run in fifty ended in another state."}, "notes": ["A learned potential took the relaxation's first steps, and DFT finished it. No distortion of lower symmetry was looked for, except any that an order of spins or orbitals brings, so the crystal may be unstable against one.", "The hull is built from a list of measured and predicted phases of these elements, in the same method. Most of those were relaxed by a learned potential and then loosely by DFT, which in a few left the potential's cell as it was.", "In our tests the cohesive energies of 22 transition metals missed by 0.4 eV per atom on average, and a compound carries its elements' errors in proportion.", "The states at the Fermi level are averaged over about 0.1 eV.", "The formation energy is relative to bcc V, antiferromagnetic δ-Mn (lower in r²SCAN than its usual form) and ferromagnetic fcc Co (lower in r²SCAN than its usual form).", "r²SCAN puts the magnetic metals Cr, Fe and Co too low in energy beside many of their compounds, so one that has been made can seem unstable, most of all where that element is among its competing phases. In our tests, the formation energies of CoSb, Co₂P, Zr₂Co, HfCo₂, FeGe, FeSi and Cr₃Si lay about 0.1 to 0.2 eV per atom above measured ones, but those of Pt's alloys with Cr or Fe (CrPt₃, FePt, FePt₃ and Fe₃Pt) lay about as far below.", "r²SCAN can give a metal moments that are too large, or that the real one lacks, and can choose the wrong order."], "caution": "Some of these results are doubtful; see the notes after them.", "values": {"formation_energy_eV_per_atom": -0.062, "energy_above_hull_meV_per_atom": 150, "cohesive_energy_eV_per_atom": 4.4, "band_gap_eV": 0.0, "states_at_fermi_level_per_eV_per_atom": 0.51, "unenhanced_sommerfeld_coefficient_mJ_per_K2_per_mol_of_atoms": 1.2, "density_g_per_cm3": 7.83, "volume_Å3_per_atom": 11.87, "magnetic_order": "ferrimagnetic", "kind_of_order_is_decided_in_this_method": true, "net_moment_μB_per_formula_unit": 3.81, "dimensions_of_bonding": 3, "is_polar": false, "nearest_neighbours_Å": {"Co–Co": 2.5, "V–Mn": 2.5}, "neighbours": {"V": "4 Mn at 2.50 Å and 8 Co at 2.59 Å [cuboctahedron]", "Mn": "4 V at 2.50 Å and 8 Co at 2.59 Å [cuboctahedron]", "Co": "4 Co at 2.50 Å, 4 V at 2.59 Å and 4 Mn at 2.59 Å [cuboctahedron]"}, "shortest_distances_of_other_pairs_Å": {"V–V": 3.54, "Mn–Mn": 3.54}, "lowest_mixture_of_other_formulas": [{"formula": "VMn5Co6", "space_group": "Cmmm", "share_of_atoms": 0.6, "formation_energy_eV_per_atom": -0.194, "structure_is_from": "Alexandria"}, {"formula": "VCo", "space_group": "Pm-3m", "share_of_atoms": 0.4, "formation_energy_eV_per_atom": -0.155, "structure_is_from": "the Materials Project"}], "energy_above_that_mixture_meV_per_atom": 116}, "structure": {"cell": {"a": 3.538, "c": 3.793}, "sites": [["V", "1a", 0, 0, 0], ["Mn", "1c", 0.5, 0.5, 0], ["Co", "2e", 0, 0.5, 0.5]], "relaxed_in": "r²SCAN", "before_relaxation": {"source": "a calculated one from the Alexandria database", "space_group": "P4/mmm", "cell": {"a": 3.568, "c": 3.526}, "sites": [["V", "1a", 0, 0, 0], ["Mn", "1c", 0.5, 0.5, 0], ["Co", "2e", 0, 0.5, 0.5]]}}, "notes_on_the_results": {"notes": ["In a separate calculation of its elastic constants at 0 K, a strain lowered the structure's energy, so it came out mechanically unstable. These values are for it undistorted.", "The crystal lies 150 meV per atom above another structure of this formula, one from our own calculations in space group Fm-3m. That structure has a formation energy of −0.212 eV per atom and 11.9 Å³ per atom, and is listed with 4 atoms in its primitive cell. On its own mesh of k-points, that structure's gap is zero in r²SCAN."]}, "run_times": {"relaxation_and_ground_state": ["The learned potential PET-OMat, first guess at the structure, which DFT may not use (4 atoms): 11 s on 4 vCPUs (AMD EPYC).", "r²SCAN single point, 2 runs (4 atoms, spin-polarised): 11 s (200 k-points) and 23 s (972 k-points, light settings) on 4 vCPUs (AMD EPYC).", "r²SCAN relaxation, 2 runs (4 atoms, spin-polarised): 15 s (768 k-points, 4 steps) and 32 s (864 k-points, 11 steps) on 4 vCPUs (AMD EPYC).", "r²SCAN relaxation, 3 runs (spin-polarised): from 11 s (8 atoms, 392 k-points, 6 steps) to 21 s (4 atoms, 4,394 k-points, 6 steps) on 16 vCPUs (AMD EPYC), summing to 47 s.", "r²SCAN single point, 18 runs: from 7 s (4 atoms, 896 k-points, light settings) to 30 s (8 atoms, 968 k-points, spin-polarised) on 4 vCPUs (AMD EPYC), summing to 4.3 min.", "r²SCAN single point (8 atoms, 8×8×8 k-mesh, spin-polarised, light settings): 9 s on 16 vCPUs (AMD EPYC).", "r²SCAN single point with band energies (4 atoms, 4,394 k-points, bands at 382 k-points, spin-polarised): 11 s on 16 vCPUs (AMD EPYC).", "Together these used 41 vCPU-minutes."]}}